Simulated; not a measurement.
{"formula": "Hg2GeSe", "space_group": "Pmn2_1", "property": "plasma frequency and Fermi velocity", "method": {"name": "r²SCAN+rVV10", "program": "The DFT code and BoltzTraP2 26.3.1", "known_error": "In our tests on 28 metals, its plasma frequencies missed the measured ones by 13% in the median and were mostly too high, most of all in the magnets Fe and FeSn, at 1.7 and 2.6 times the measured."}, "notes": ["BoltzTraP2 interpolated the bands from 480 irreducible k-points. The sums over the Fermi surface are at 300 K, without spin–orbit coupling. The plasma frequency is Drude's, unscreened. All electrons are taken to have one mean free path λ, which isn't calculated. Correlations that make electrons heavier are left out."], "caution": "The crystal's structure or ground state is in some doubt; see the notes after the results.", "structure": {"cell": {"a": 3.783, "b": 11.922, "c": 4.417}, "sites": [["Hg", "2a", 0, 0.108, -0.0014], ["Hg", "2a", 0, 0.8507, 0], ["Ge", "2a", 0, 0.6113, 0.9465], ["Se", "2a", 0, 0.3923, 1.0578]], "relaxed_in": "r²SCAN+rVV10", "starting_structure": "a calculated one from the Alexandria database"}, "values": {"plasma_frequency_eV": 4.01, "rms_fermi_velocity_1e5_m_per_s": 10.2, "resistivity_times_mean_free_path_1e-16_ohm_m2": 34.6, "lowest_plasma_frequency_eV": 3.05, "highest_plasma_frequency_eV": 4.61, "resistivity_times_mean_free_path_along_best_axis_1e-16_ohm_m2": 28.1, "resistivity_times_mean_free_path_along_worst_axis_1e-16_ohm_m2": 47.0}, "ground_state": {"method": "r²SCAN+rVV10", "program": "dft", "energy_above_hull_meV_per_atom": 42, "magnetic_order": "none"}, "notes_on_the_results": {"notes": ["The plasma frequency is 4.61 eV along c, 4.19 along a and 3.05 along b, with a root mean square of 4.01. On their own k-mesh, these sums have 0.15 states per eV and atom at the Fermi level.", "The resistivity times λ is 28.1 × 10⁻¹⁶ Ω m² along c, 33.6 along a and 47.0 along b, with a harmonic mean of 34.6.", "The remaining notes are on the crystal's structure and ground state.", "The crystal's relaxation moved far from the starting structure."]}, "run_times": {"this_property": ["r²SCAN+rVV10 single point with band energies, 5 runs (8 atoms, 224 k-points): from 16 s (bands at 480 k-points) to 48 s (bands at 320 k-points) on 16 vCPUs, summing to 2.3 min.", "BoltzTraP2, band interpolation and Boltzmann transport, 3 runs (8 atoms): from 7 s (6 bands, 80 irreducible k-points) to 10 s (5 bands, 480 irreducible k-points) on 4 vCPUs (AMD EPYC), summing to 24 s.", "Together these used 39 vCPU-minutes."]}}